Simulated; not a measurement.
{"title": "A matched pair for the selective deposition of HfO₂: Hf(OtBu)₄, with no inhibitor, on Cu(111) and on hydroxylated Si₃N₄", "precursor": "Hf(OtBu)₄ [tetrakis(tert-butoxo)hafnium]", "series": ["Selective deposition: each precursor, with no inhibitor, on two surfaces. The first is bare Cu(111), and the second is β-Si₃N₄(0001) with 6.0 OH and 6.0 NH per nm²", "Selective deposition: Hf(OtBu)₄ [tetrakis(tert-butoxo)hafnium], with no inhibitor, on two surfaces. The first is bare Cu(111), and the second is each member in turn"], "method": "Plane-wave PAW DFT, on periodic slabs. Learned potentials quenched any glass and proposed the poses and paths, and r²SCAN+rVV10 refined the lowest, so it gives the structures, bond lengths and charges. The other functionals' energies are single points on those structures, with hybrids only where the slab has a gap. A lower pose or path may exist, and only a few sorts of first reaction were searched.", "known_errors": "Such calculations failed our test of whether they predict a measured selectivity. A kinetic rule, which we fixed beforehand, turned their energies into a call of growth on one surface, on the other, or with no selectivity. It was right for 22 of 50 published cases (44%), where always saying “no selectivity” is right for 25. Of the 25 selective cases it got 6 and had 3 backwards, and it called 9 of the other 25 selective. Where all the functionals agreed it was right for 19 of 38. On 24 further cases it got 11, as does that same guess. This tests the slabs, the energies and that rule together, and says nothing of any one energy's accuracy. The simpler comparisons of rates that are given here weren't tested themselves, and neither they nor the methods' agreement should be read as a forecast of whether or where a film grows. Each surface is one small, ideal patch, which is taken to stay as it is. A rate is that of the most reactive site that was found, however scarce, so a face with few such sites can seem as reactive as one with many. Steps, grain boundaries, dirt, later reactions, the precursor's decomposition in the gas and the growth of nuclei are left out, so a ratio of first steps' rates isn't a film's selectivity. This method's transition states missed our check against measurements: r²SCAN+rVV10 put 18 of 19, mostly of small molecules on silicon and metals, lower against the gas than experiments do, and was off by 0.38 eV on average (76% of their mean size, or 3.7 decades in a rate at 250 °C), and rev-vdW-DF2 by 0.30 eV (59%). A second check judged r²SCAN+rVV10's mean errors by pass marks that we fixed beforehand. Its measurements are mostly of small molecules, and its desorptions mostly of weakly bound ones, near 200 K. The 55 free-energy barriers to desorption from metals were 22% off, mostly too high, which passes, but is no better than guessing one value for all (rev-vdW-DF2 was 30% off, mostly too low, and misses). Without Au and Ag r²SCAN+rVV10's error is 32%, which would miss. The 31 on bare oxides and graphite were 18% off, which passes (rev-vdW-DF2 was 29% off, and misses). The 20 prefactors of desorption were 1.5 decades off, mostly too high, which only just passes, but is no better than guessing one value for all. The 16 free-energy barriers to a first reaction on metals were 26% off, mostly too low, which misses (rev-vdW-DF2 was 26% off, mostly too low, and misses). The 14 free-energy barriers to a layer's decomposition on metals were 51% off, mostly too high, which misses, and is no better than guessing one value for all (rev-vdW-DF2 was 50% off, and misses). The worst was four times too high, in a perfect layer that left its fragments no free site, and 3 more layers gave no value. The 10 chances that a precursor reacts at a collision were 4.2 decades off, too high in 8, which misses, and is no better than guessing one value for all (rev-vdW-DF2 was 4.0 decades off, too high in 8, and misses). About half of those references are our estimates from the dose that saturates a face, whereas the calculation is for its best site. The 12 chances that H₂ or CH₄ reacts at a collision with a metal were 1.6 decades off, too high in 12, which passes (rev-vdW-DF2 was 1.0 decades off, too high in 10, and passes). The 43 full layers' densities were 27% off, which misses. On metals the outcome was right for 42 of 43 molecules that react on heating, and 18 of 27 that leave whole, which misses. Another 5 of its slowest cases hadn't ended. No rate was checked for a precursor of Mo, Ru or Hf, on a native oxide, or for any precursor on a layer. The hydroxylated Si₃N₄ slab isn't in its lowest form. The values here count from the slab as it was prepared, unless they say otherwise.", "definitions": "Energies are electronic ones, in eV, with no zero-point term. A binding energy, a top and a reaction energy count from the surface and the molecule apart, and are negative where they lie lower. A reaction's top is its highest saddle, or what stands in for one, and its products may lie higher still. Its barrier is that top above the whole molecule's bound state, as it's given. No barrier was searched between that state and the gas or a path's start, so the desorption barrier is taken as the binding's size. A reaction's values are those of the site where its path was followed, and its product may lie lower at another. A table of the fastest reaction's rates takes each method's own fastest at each temperature. A star marks what is bound to the surface, and ·H a molecule or ligand that has taken up a hydrogen.", "rates": {"about": "Rates are by transition-state theory, from each named method's energies on r²SCAN+rVV10's structures, with a value for each temperature. The spread is the range of the methods' logarithms. rev-vdW-DF2 and optB88-vdW are close kin, so their agreement shows little. Gases are ideal, with their translation, rigid rotation, symmetry number and spin. Calculated vibrations are r²SCAN+rVV10's harmonic ones, of the whole molecule and of the surface's light atoms that it engages. A small imaginary one counts as real, and any under 50 cm⁻¹ is raised to that. Estimated vibrations come from a rule of ours, which turns a gas's rigid motions into soft vibrations and is fitted to calculated ones, so their prefactors are only typical ones. On 919 calculated states, most of them outside that fit, it misses the free energy's thermal part by 12% on average (about 13-fold in a rate at 280 °C), and by far more with bulky ligands, so it's shifted to match a like calculated state where there is one. Every site is taken to cover 0.2 nm², to match the calculated one, to ignore its neighbours and to trap each molecule that strikes it while it's empty. Desorption follows from that by detailed balance. “At once” marks a constant over kT/h, about 10¹³ s⁻¹, where this theory fails and no spread is given. A reaction's rate is how fast an unreacted site is converted for good, if that were its only reaction. A product can fall back until its by-product leaves, or until a further step uses it up, which is assumed to take a second. Only the time that a site spends unreacted is counted, so a rate can exceed that step's. An H atom that splits off an arriving molecule on a metal is assumed not to return. The rate includes the wait for a molecule, so it can't exceed the collisions, and methods that all reach that limit may still differ on the barrier. Tunnelling, other conformers and a weakly bound molecule's free gliding are left out, so the spread isn't the whole error. These are single steps on an ideal face, and not rates of growth.", "celsius": [150, 250, 350], "pressures_Pa": {"precursor": 10}}, "surfaces": {"Cu(111)": {"is": "bare Cu(111)", "work_function_eV": {"r²SCAN+rVV10": 4.94}}, "hydroxylated Si₃N₄": {"is": "β-Si₃N₄(0001) with 6.0 OH and 6.0 NH per nm²", "note": "The crystal's own narrow channels run straight through the slab, to its held back. Its lowest empty level lies at its back.", "slab's_band_edges_from_the_vacuum_eV": {"r²SCAN+rVV10": {"highest_filled": -6.61, "lowest_empty": -1.92}, "HSE06-D3(BJ)": {"highest_filled": -7.25, "lowest_empty": -2.17}}}}, "precursor_on_the_clean_surfaces": {"Cu(111)": {"cell": "1.48 nm², 108 atoms before the gas, 3×3 k-points and 540 eV", "whole_molecule": {"held_by": "4 bonds between its Hf and the face's Cu and 2 bonds between its O and the face's Cu", "shortest_distances_Å": {"its Hf to the face's Cu": 2.94, "its O to the face's Cu": 2.05}, "its_most_stretched_bond": "Hf–O, by 10%", "bader_charge_of_the_bound_molecule_e": -0.1, "binding_energy_eV": {"r²SCAN+rVV10": -1.62, "rev-vdW-DF2": -0.87, "optB88-vdW": -1.29, "spread": "0.75 eV (46%)"}, "vibrations": "calculated", "desorption": {"log10_prefactor_per_second_at_250_C": 22.0, "log10_rate_constant_per_second": {"r²SCAN+rVV10": [2.8, 6.5, 8.9], "rev-vdW-DF2": [11.7, "at once", "at once"], "optB88-vdW": [6.7, 9.7, 11.6], "spread": [8.9, null, null]}}}, "fastest_reaction_by_r²SCAN+rVV10_at_250_C": {"equation": "Hf(OtBu)₄ → Hf(OtBu)₃* + OtBu*", "doubts": ["Some of these results are doubtful; see the notes after them."], "sort": "scission of its Hf–OtBu bond", "lengths_at_its_top_Å": {"Hf–O, parting": 3.09}, "bader_charge_of_the_gas's_atoms_at_its_end_e": -0.12, "barrier_eV": {"r²SCAN+rVV10": 0.59, "rev-vdW-DF2": 0.52, "optB88-vdW": 0.53, "spread": "0.07 eV (12%)"}, "top_eV": {"r²SCAN+rVV10": -1.03, "rev-vdW-DF2": -0.35, "optB88-vdW": -0.76, "spread": "0.68 eV (66%)"}, "reaction_energy_eV": {"r²SCAN+rVV10": -1.97, "rev-vdW-DF2": -1.26, "optB88-vdW": -1.66, "spread": "0.71 eV (36%)"}, "vibrations": "calculated", "log10_prefactor_per_second_at_250_C": 13.8, "notes_on_the_results": {"doubts": ["By r²SCAN+rVV10 at 250 °C its product mostly falls back, so its rate rests on the assumed further step, and would be higher if that is quicker, as when its parts move apart on the metal or one of them desorbs.", "On its path the molecule comes near its periodic image, so the values include that contact.", "Its reaction energy is that of a lower form of the product, to which no way was calculated."]}}, "log10_rate_of_the_fastest_reaction_per_site_per_second": {"r²SCAN+rVV10": [4.1, 3.0, 0.1], "rev-vdW-DF2": [-1.0, -3.8, -5.7], "optB88-vdW": [3.6, 0.0, -2.5], "spread": [5.1, 6.8, 5.8]}, "other_reactions": [{"equation": "Hf(OtBu)₄ → C₁₆H₃₅HfO₄* + H*, by C–H scission", "doubts": ["Some of these results are doubtful; see the notes after them."], "r²SCAN+rVV10": {"top_eV": -0.35, "reaction_energy_eV": -1.03}, "notes_on_the_results": {"doubts": ["Its reaction energy is that of a lower form of the product, to which no way was calculated."]}}]}, "hydroxylated Si₃N₄": {"cell": "1.50 nm², 150 atoms before the gas, 1×1 k-points and 540 eV", "whole_molecule": {"held_by": "2 hydrogen bonds between its O and the face's H", "shortest_distances_Å": {"its O to the face's H": 1.71}, "its_most_stretched_bond": "Hf–O, by 4%", "bader_charge_of_the_bound_molecule_e": 0.09, "binding_energy_eV": {"r²SCAN+rVV10": -1.08, "rev-vdW-DF2": -0.84, "optB88-vdW": -1.35, "HSE06-D3(BJ)": -1.08, "ωB97M-V": -1.19, "spread": "0.51 eV (47%)"}, "vibrations": "calculated", "desorption": {"log10_prefactor_per_second_at_250_C": 21.3, "log10_rate_constant_per_second": {"r²SCAN+rVV10": [9.6, 11.8, "at once"], "rev-vdW-DF2": [12.4, "at once", "at once"], "optB88-vdW": [6.4, 9.2, 11.2], "HSE06-D3(BJ)": [9.6, 11.8, "at once"], "ωB97M-V": [8.2, 10.7, 12.4], "spread": [6.0, null, null]}}}, "fastest_reaction_by_r²SCAN+rVV10_at_250_C": {"equation": "O–H* + Hf(OtBu)₄ → O–Hf(OtBu)₃* + tBuOH", "sort": "exchange of its OtBu with the face's O–H", "lengths_at_its_top_Å": {"O–H, parting": 1.18, "H–O, forming": 1.24, "Hf–O, forming": 2.4}, "barrier_eV": {"r²SCAN+rVV10": 0.33, "rev-vdW-DF2": 0.43, "optB88-vdW": 0.42, "HSE06-D3(BJ)": 0.42, "ωB97M-V": 0.35, "spread": "0.10 eV (30%)"}, "top_eV": {"r²SCAN+rVV10": -0.75, "rev-vdW-DF2": -0.41, "optB88-vdW": -0.93, "HSE06-D3(BJ)": -0.66, "ωB97M-V": -0.84, "spread": "0.52 eV (69%)"}, "reaction_energy_with_the_by_product_in_the_gas_eV": {"r²SCAN+rVV10": -0.93, "rev-vdW-DF2": -0.78, "optB88-vdW": -1.11, "HSE06-D3(BJ)": -1.06, "ωB97M-V": -1.02, "spread": "0.33 eV (35%)"}, "desorption_barrier_of_the_by_product_eV": {"r²SCAN+rVV10": 0.71, "rev-vdW-DF2": 0.49, "optB88-vdW": 0.76, "HSE06-D3(BJ)": 0.56, "ωB97M-V": 0.81, "spread": "0.32 eV (45%)"}, "vibrations": "calculated", "log10_prefactor_per_second_at_250_C": 10.7}, "log10_rate_of_the_fastest_reaction_per_site_per_second": {"r²SCAN+rVV10": [2.0, 0.3, -0.8], "rev-vdW-DF2": [-2.1, -3.0, -3.6], "optB88-vdW": [3.8, 2.1, 0.7], "HSE06-D3(BJ)": [1.0, -0.5, -1.5], "ωB97M-V": [3.1, 1.2, -0.1], "spread": [5.9, 5.1, 4.3]}, "other_reactions": [{"equation": "N–H* + Hf(OtBu)₄ → N–Hf(OtBu)₃* + tBuOH", "doubts": ["Some of these results are doubtful; see the notes after them."], "r²SCAN+rVV10": {"top_eV": 0.57, "reaction_energy_with_the_by_product_in_the_gas_eV": -0.33}, "notes_on_the_results": {"doubts": ["Its saddle is that of one stage of the reaction, and wasn't joined to the reactants and the product, so a higher one may lie on the way."]}}]}}, "comparison": {"about": "These are calculated steps on ideal slabs, and no forecast of whether or where a film grows, even where the methods agree. A rule that we built on such steps called 22 of 50 published cases of selective deposition rightly (44%), where always saying “no selectivity” gets 25. What follows comes from the same states as the rates above. The precursor's uptake is how often an empty site gains it for at least a second. Where the bound molecule stays that long, every collision is assumed to count, less any that a calculated saddle before that state turns back. Otherwise it's the collisions times the chance of its likeliest reaction that leaves its central atom there. It has a range where a product can fall back or carry that atom off, or where the whole molecule, if it ignored its neighbours, would fill most sites but leaves within a second, as the further step that uses that state up takes a second or no time. Where r²SCAN+rVV10 has a by-product leave within that second, its calculated exit is the further step, and gives no range.", "log10_of_the_precursor's_uptake_on_Cu(111)_over_that_on_hydroxylated Si₃N₄": {"r²SCAN+rVV10": [2.1, 2.7, "0.9 to 4.6"], "rev-vdW-DF2": [1.1, "-0.8 to 2.1", "-2.1 to 2.2"], "optB88-vdW": [-0.2, "-2.0 to 1.0", "-3.1 to 1.3"], "spread": [2.3, 4.7, 4.0]}, "at_250_C": "By r²SCAN+rVV10, on Cu(111) the precursor is taken up by reacting (Hf(OtBu)₄ → Hf(OtBu)₃* + OtBu*), at about 10^3 s⁻¹. On hydroxylated Si₃N₄ the precursor is taken up by reacting (O–H* + Hf(OtBu)₄ → O–Hf(OtBu)₃* + tBuOH), at about 10^0 s⁻¹. Its calculated uptake is at least tenfold faster on Cu(111) by r²SCAN+rVV10, but left undecided between the two by rev-vdW-DF2 and optB88-vdW. It's over 1 s⁻¹ on both by r²SCAN+rVV10 and optB88-vdW."}, "run_times": {"about": "Measured hours of all the calculations that this pair draws on, most of which other records share. A card is a GPU.", "programs": ["dft", "dft", "PET-MAD-S 1.6.0", "dft-python", "simple-dftd3 1.7"], "r²SCAN+rVV10": {"core_hours": 2531.05}, "rev-vdW-DF2": {"core_hours": 99.69}, "optB88-vdW": {"core_hours": 130.33}, "HSE06-D3(BJ)": {"core_hours": 17.21, "card_hours": 0.01}, "ωB97M-V": {"core_hours": 68.16, "card_hours": 0.01}, "searches, and other runs": {"core_hours": 408.26, "card_hours": 0.11}}}